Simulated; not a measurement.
{"formula": "Na3Li3MnI8", "space_group": "R-3m", "property": "effective masses", "method": {"name": "r²SCAN+U+rVV10 without spin–orbit coupling or phonons, as the bare bands' conductivity masses, averaged over each edge's carriers at 300 K", "program": "The DFT code and BoltzTraP2 26.3.1", "known_error": "We have no test on magnets, whose masses depend strongly on the functional and the U."}, "notes": ["A carrier's mass is the harmonic mean over directions.", "The distance to the next band is the least at one k-point, among the states within 0.1 eV of the edge.", "The masses are averaged over magnetic domains.", "Spin–orbit coupling on its heavy atoms can change the masses markedly.", "The moments are held in their order, which a real crystal may have lost at 300 K. Another order, even of nearly the same energy, can halve or double a heavy mass.", "These masses can depend strongly on the U, and with the same U two codes differed by a quarter in one of our tests. Real carriers in such a crystal may hop as small polarons, which are left out.", "The remaining notes are on the crystal's structure and ground state.", "In our tests on five chlorides and bromides, the gap in r²SCAN with a U was up to 1.5 eV too narrow.", "r²SCAN+U+rVV10 can choose the wrong magnetic order, or give one to a crystal that really has none."], "structure": {"cell": {"a": 8.604, "c": 21.715}, "sites": [["Na", "9d", 0.5, 0, 0.5], ["Li", "9e", 0.5, 0, 0], ["Mn", "3a", 0, 0, 0], ["I", "6c", 0, 0, 0.2558], ["I", "18h", 0.164, 0.836, 0.0761]], "relaxed_in": "r²SCAN+U+rVV10 (U = 1.7 eV on Mn)", "starting_structure": "a calculated one from the Alexandria database"}, "values": {"electron_mass_mₑ": 2.4, "electron_masses_by_direction_mₑ": {"in the ab plane": 2.3, "along c": 2.8}, "electron_density_of_states_mass_mₑ": 1.5, "effective_density_of_conduction_states_at_300_K_per_cm3": 4.5e+19, "distance_to_the_next_conduction_band_of_its_spin_eV": 0.0, "hole_mass_mₑ": 1.6, "hole_masses_by_direction_mₑ": {"in the ab plane": 1.4, "along c": 2.4}, "hole_density_of_states_mass_mₑ": 2.3, "effective_density_of_valence_states_at_300_K_per_cm3": 8.9e+19, "distance_to_the_next_valence_band_of_its_spin_eV": 0.12}, "ground_state": {"method": "r²SCAN+U+rVV10", "program": "dft", "energy_above_hull_meV_per_atom": 9, "magnetic_order": "antiferromagnetic"}, "notes_on_the_results": {"notes": ["The magnetic cell is twice as large as the crystal's primitive cell. That folds the bands, so the next band can be the same one, brought from another wavevector.", "The remaining notes are on the crystal's structure and ground state.", "The spins lie 8.6 Å or more apart and hardly couple, so they would be paramagnetic at all but the lowest temperatures."]}, "run_times": {"this_property": ["r²SCAN+U+rVV10 single point with band energies, 6 runs (30 atoms, 54 k-points, spin-polarised): from 56 s (bands at 9 k-points) to 10 min (bands at 320 k-points) on 16 vCPUs (Intel Xeon), summing to 31 min.", "BoltzTraP2, band interpolation and Boltzmann transport (30 atoms, 20 bands, 415 irreducible k-points): 16 s on 4 vCPUs (Intel Xeon).", "Together these used 8.4 vCPU-hours."]}}